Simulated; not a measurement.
{"material": "CuS₂ on AlN(0001)", "family": "contacts to nitride semiconductors", "design": {"semiconductor": "AlN", "face": "(0001)", "contact": "CuS2"}, "name": "CuS₂ on AlN(0001)", "semiconductor": "AlN", "semiconductor_face": "(0001)", "contact": "CuS2", "contact_structure": "relaxed from COD 9000742", "contact_space_group": "Pa-3", "spin": "none, so any magnetic order is left out", "terminating_element": null, "segregated_element": null, "method": "Periodic cells of alternating semiconductor and contact, each with two interfaces and its own orientation of the contact, which takes the strain. The learned potential PET-MAD chose each cell's endings and arrangement. Our DFT code then relaxed all but the semiconductor's middle in r²SCAN (PAW, 480 eV). A barrier joins r²SCAN's Fermi level to the bulk's HSE06 band edges through the electrostatic potential in that middle, with spin–orbit coupling in the valence edge. It is the named face's, and the interface energy is the mean of that face's and the opposite one's. The interface energy is against the bulk semiconductor and the strained contact, whose strain energy is the learned potential's, at the chemical potentials given, which are in the middle of any range that is left free, and against the pure element for any added atoms. That with no reservoir has each cell at the potentials that favour it least, of those that the two crystals allow. A relaxation has settled once its forces are under 0.12 eV/Å and the next step promises under 0.03 eV, or once they are under 0.35 eV/Å and two steps have gained under 0.03 eV.", "check_against_measurements": {"summary": "This method failed its comparison with measurements on such contacts. Against published electron barriers of 13 contacts on GaN and AlN, it was 1.16 eV off (root mean square), though studies of n-type and p-type layers differ by more than that among themselves. Within one study, the difference between two contacts was 1.00 eV off, which is worse than the 0.42 eV of predicting none. AlGaN₂, BN, most compounds and interface energies are unchecked. That comparison came before the search was made to favour stoichiometric faces, and a rerun of most of its cases was still worse than predicting none. The calculated gaps of GaN and AlN are 3.15 and 5.61 eV, against a measured 3.43 (Liu et al., MRS Proceedings) and 6.02 (Physical Review B 82, 075208, 2010). So these values are this method's, and aren't known to be a real contact's.", "properties": {}}, "notes": ["on this polar face the barrier is rough, as the potential's slope in the semiconductor's middle is followed in a straight line to the face", "every interface is clean and at 0 K; the search lets the outer 3 to 4 Å of each crystal mix, which for a reactive metal can take up most or all of the contact, as that may be only 11 Å thick", "the search is short and can miss the lowest arrangement, and the barriers have no image lowering or band bending", "the k-mesh is shifted to leave out the zone's centre, so states at a band's very edge aren't sampled; a negative barrier means that the Fermi level lies in the band, and its size is rough", "VASP supplied the band edges' small steps from the k-mesh to the true extrema, and the spin–orbit shift", "in choosing the cells, any more or less N than a stoichiometric face has was priced at whichever end of the semiconductor's range of chemical potentials favours it least", "the search could add or remove outer atoms, so the element that meets the contact needn't be the one that usually ends this face"], "electron_barrier_eV": 2.85, "hole_barrier_eV": 2.76, "hse06_band_gap_eV": 5.61, "interface_energy_J_per_m2": 1.19, "interface_energy_with_no_reservoir_J_per_m2": 1.47, "values_are": "means over the cells", "cells_without_a_result": 0, "barrier_standard_error_eV": 0.43, "barrier_standard_error_is": "from these cells' scatter", "chemical_potentials_against_the_elements_eV": {"Al": -1.63, "N": -1.63, "Cu": -0.28, "S": -0.14}, "cells": [{"contact_face": "(111)", "contact_strains_percent": [0.4, 0.4], "area_angstrom2": 58.5, "formula": "Al63Cu17N62S31", "electron_barrier_eV": 2.42, "hole_barrier_eV": 3.19, "interface_energy_J_per_m2": 1.2, "rough_electron_barrier_at_the_opposite_face_eV": 4.01, "k_mesh": [4, 4, 1], "largest_force_eV_per_angstrom": 0.092, "relaxation_settled": true, "thickest_mixed_layer_angstrom": 0.0, "contact_atoms": 48, "contact_atoms_over_3.6_angstrom_from_the_semiconductors": 34, "structure_from_the_learned_potential": {"lattice_angstrom": [[-1.553, -8.069, 0.0], [6.212, -5.38, 0.0], [-2.365, -0.212, 36.038]], "species": ["S", "S", "S", "S", "S", "S", "S", "Cu", "Cu", "Cu", "Cu", "Cu", "S", "N", "N", "N", "N", "N", "N", "Al", "Al", "Al", "Al", "Al", "Al", "Al", "N", "N", "N", "N", "N", "N", "N", "Al", "Al", "Al", "Al", "Al", "Al", "Al", "N", "N", "N", "N", "N", "N", "N", "Al", "Al", "Al", "Al", "Al", "Al", "Al", "N", "N", "N", "N", "N", "N", "N", "Al", "Al", "Al", "Al", "Al", "Al", "Al", "N", "N", "N", "N", "N", "N", "N", "Al", "Al", "Al", "Al", "Al", "Al", "Al", "N", "N", "N", "N", "N", "N", "N", "Al", "Al", "Al", "Al", "Al", "Al", "Al", "N", "N", "N", "N", "N", "N", "N", "Al", "Al", "Al", "Al", "Al", "Al", "Al", "N", "N", "N", "N", "N", "N", "N", "Al", "Al", "Al", "Al", "Al", "Al", "Al", "N", "N", "N", "N", "N", "N", "N", "Al", "Al", "Al", "Al", "Al", "Al", "Al", "S", "S", "S", "S", "S", "S", "Cu", "Cu", "Cu", "Cu", "S", "S", "S", "S", "S", "S", "S", "S", "Cu", "Cu", "Cu", "Cu", "S", "S", "S", "S", "S", "S", "S", "S", "Cu", "Cu", "Cu", "Cu", "S"], "cartesian_positions_angstrom": [[4.392, -7.53, -14.2], [3.609, -3.985, -14.133], [1.056, -6.443, -13.946], [4.0, -12.255, -13.584], [3.134, -9.016, -13.47], [0.242, -4.634, -13.363], [1.434, -1.423, -12.888], [1.495, -7.957, -12.239], [4.655, -7.722, -12.042], [6.093, -5.5, -11.973], [1.448, -3.449, -11.968], [4.664, -10.522, -11.869], [3.098, -5.379, -10.865], [3.208, -10.713, -10.274], [1.532, -8.11, -10.265], [-0.125, -5.374, -10.225], [4.687, -8.069, -10.184], [1.545, -2.715, -10.164], [-1.526, -8.076, -10.083], [1.362, -6.349, -9.752], [3.113, -8.949, -9.709], [3.183, -3.417, -9.719], [0.016, -8.993, -9.653], [-0.004, -3.621, -9.638], [4.765, -6.34, -9.603], [4.626, -11.671, -9.576], [1.547, -6.266, -7.827], [3.132, -3.592, -7.807], [3.102, -8.962, -7.769], [4.641, -6.279, -7.736], [0.012, -8.975, -7.738], [-0.003, -3.587, -7.729], [4.654, -11.666, -7.688], [3.092, -5.374, -7.193], [1.559, -8.063, -7.19], [1.563, -2.7, -7.189], [-0.0, -5.379, -7.171], [3.108, -10.748, -7.166], [4.649, -8.083, -7.164], [0.006, -0.012, -7.157], [3.099, -10.757, -5.264], [1.555, -8.061, -5.278], [0.007, -5.384, -5.267], [4.656, -8.072, -5.263], [3.099, -5.378, -5.284], [1.561, -2.696, -5.277], [-0.002, -0.01, -5.258], [3.105, -3.588, -4.68], [0.004, -8.97, -4.689], [4.658, -11.658, -4.689], [3.102, -8.965, -4.681], [1.553, -6.276, -4.679], [0.003, -3.588, -4.687], [4.654, -6.278, -4.684], [3.106, -3.586, -2.781], [0.0, -8.966, -2.781], [4.659, -11.656, -2.781], [3.106, -8.966, -2.781], [1.553, -6.276, -2.781], [0.0, -3.586, -2.781], [4.659, -6.276, -2.781], [3.106, -10.759, -2.193], [1.553, -8.069, -2.193], [0.0, -5.38, -2.193], [4.659, -8.069, -2.193], [3.106, -5.38, -2.193], [1.553, -2.69, -2.193], [0.0, 0.0, -2.193], [3.106, -10.759, -0.294], [1.553, -8.069, -0.294], [0.0, -5.38, -0.294], [4.659, -8.069, -0.294], [3.106, -5.38, -0.294], [1.553, -2.69, -0.294], [0.0, 0.0, -0.294], [3.106, -3.586, 0.294], [0.0, -8.966, 0.294], [4.659, -11.656, 0.294], [3.106, -8.966, 0.294], [1.553, -6.276, 0.294], [0.0, -3.586, 0.294], [4.659, -6.276, 0.294], [3.106, -3.586, 2.193], [0.0, -8.966, 2.193], [4.659, -11.656, 2.193], [3.106, -8.966, 2.193], [1.553, -6.276, 2.193], [0.0, -3.586, 2.193], [4.659, -6.276, 2.193], [3.106, -10.759, 2.781], [1.553, -8.069, 2.781], [0.0, -5.38, 2.781], [4.659, -8.069, 2.781], [3.106, -5.38, 2.781], [1.553, -2.69, 2.781], [0.0, 0.0, 2.781], [3.108, -10.761, 4.684], [1.552, -8.068, 4.692], [-0.002, -5.378, 4.689], [4.664, -8.066, 4.681], [3.108, -5.384, 4.69], [1.548, -2.692, 4.691], [-0.004, 0.005, 4.685], [3.106, -3.588, 5.258], [-0.01, -8.963, 5.26], [4.66, -11.655, 5.273], [3.116, -8.965, 5.254], [1.55, -6.27, 5.269], [-0.008, -3.589, 5.278], [4.665, -6.279, 5.274], [3.128, -8.962, 7.15], [3.101, -3.59, 7.161], [-0.02, -8.957, 7.166], [1.551, -6.268, 7.186], [4.674, -6.28, 7.192], [4.661, -11.647, 7.19], [-0.013, -3.593, 7.199], [1.566, -8.088, 7.69], [1.547, -2.685, 7.717], [3.121, -5.383, 7.736], [3.094, -10.747, 7.734], [-0.003, -5.381, 7.779], [4.655, -13.427, 7.778], [4.653, -8.067, 7.794], [1.582, -8.12, 9.563], [1.548, -2.667, 9.62], [3.05, -10.752, 9.626], [3.136, -5.401, 9.658], [4.67, -13.382, 9.736], [4.664, -8.062, 9.749], [0.025, -5.388, 9.758], [1.603, -6.34, 10.138], [0.026, -8.942, 10.152], [3.072, -3.597, 10.179], [0.029, -3.564, 10.264], [4.694, -6.252, 10.328], [4.603, -11.558, 10.319], [3.124, -8.983, 10.363], [2.156, -7.383, 12.18], [4.031, -10.335, 12.294], [2.557, -3.982, 12.434], [0.611, -3.185, 12.478], [0.507, -8.705, 12.443], [4.903, -6.086, 12.616], [-1.122, -7.765, 13.775], [-0.624, -4.402, 13.903], [2.203, -10.698, 13.925], [3.277, -6.822, 14.043], [0.5, -6.219, 14.602], [3.576, -12.198, 15.258], [2.733, -8.732, 15.234], [1.825, -3.058, 15.403], [3.899, -5.621, 15.906], [4.642, -9.115, 15.873], [1.086, -1.291, 15.978], [0.552, -6.202, 16.626], [1.363, -8.406, 17.25], [4.478, -11.119, 17.269], [2.171, -4.399, 17.292], [5.277, -7.109, 17.243], [2.188, -10.657, 17.906], [0.444, -3.229, 18.581], [5.889, -5.097, 18.605], [3.234, -7.537, 18.526], [-0.803, -4.67, 19.292], [-0.004, -8.156, 19.302], [2.62, -5.728, 19.218], [2.202, -10.664, 19.927], [4.53, -4.818, 20.539], [1.368, -2.183, 20.563], [3.728, -8.898, 20.584], [0.607, -6.141, 20.669], [5.231, -7.076, 21.126]]}, "structure_relaxed_in_r2scan": {"lattice_angstrom": [[-1.553, -8.069, 0.0], [6.212, -5.38, 0.0], [-2.38, -0.178, 36.096]], "species": ["S", "S", "S", "S", "S", "S", "S", "Cu", "Cu", "Cu", "Cu", "Cu", "S", "N", "N", "N", "N", "N", "N", "Al", "Al", "Al", "Al", "Al", "Al", "Al", "N", "N", "N", "N", "N", "N", "N", "Al", "Al", "Al", "Al", "Al", "Al", "Al", "N", "N", "N", "N", "N", "N", "N", "Al", "Al", "Al", "Al", "Al", "Al", "Al", "N", "N", "N", "N", "N", "N", "N", "Al", "Al", "Al", "Al", "Al", "Al", "Al", "N", "N", "N", "N", "N", "N", "N", "Al", "Al", "Al", "Al", "Al", "Al", "Al", "N", "N", "N", "N", "N", "N", "N", "Al", "Al", "Al", "Al", "Al", "Al", "Al", "N", "N", "N", "N", "N", "N", "N", "Al", "Al", "Al", "Al", "Al", "Al", "Al", "N", "N", "N", "N", "N", "N", "N", "Al", "Al", "Al", "Al", "Al", "Al", "Al", "N", "N", "N", "N", "N", "N", "N", "Al", "Al", "Al", "Al", "Al", "Al", "Al", "S", "S", "S", "S", "S", "S", "Cu", "Cu", "Cu", "Cu", "S", "S", "S", "S", "S", "S", "S", "S", "Cu", "Cu", "Cu", "Cu", "S", "S", "S", "S", "S", "S", "S", "S", "Cu", "Cu", "Cu", "Cu", "S"], "cartesian_positions_angstrom": [[4.387, -7.52, -14.203], [3.628, -3.952, -14.182], [1.055, -6.436, -13.929], [4.004, -12.229, -13.607], [3.157, -9.011, -13.448], [0.25, -4.645, -13.348], [1.42, -1.421, -12.92], [1.495, -8.027, -12.228], [4.689, -7.718, -12.051], [6.083, -5.484, -11.987], [1.542, -3.447, -12.004], [4.674, -10.537, -11.882], [3.091, -5.372, -10.845], [3.208, -10.705, -10.262], [1.532, -8.109, -10.249], [-0.133, -5.371, -10.221], [4.688, -8.064, -10.187], [1.542, -2.711, -10.168], [-1.528, -8.07, -10.087], [1.351, -6.35, -9.74], [3.116, -8.943, -9.7], [3.181, -3.402, -9.706], [0.011, -8.993, -9.649], [-0.005, -3.617, -9.638], [4.771, -6.338, -9.598], [4.623, -11.668, -9.565], [1.541, -6.266, -7.82], [3.13, -3.587, -7.799], [3.102, -8.962, -7.762], [4.64, -6.279, -7.734], [0.007, -8.975, -7.732], [-0.005, -3.586, -7.727], [4.652, -11.665, -7.68], [3.089, -5.373, -7.193], [1.556, -8.063, -7.187], [1.561, -2.699, -7.183], [-0.002, -5.378, -7.166], [3.107, -10.748, -7.158], [4.648, -8.081, -7.159], [0.004, -0.011, -7.151], [3.098, -10.756, -5.258], [1.554, -8.06, -5.276], [0.005, -5.382, -5.262], [4.656, -8.071, -5.26], [3.098, -5.377, -5.284], [1.56, -2.695, -5.272], [-0.003, -0.01, -5.253], [3.104, -3.588, -4.682], [0.004, -8.969, -4.689], [4.658, -11.658, -4.689], [3.101, -8.963, -4.682], [1.552, -6.275, -4.681], [0.003, -3.587, -4.687], [4.652, -6.277, -4.685], [3.106, -3.586, -2.781], [0.0, -8.966, -2.781], [4.659, -11.656, -2.781], [3.106, -8.966, -2.781], [1.553, -6.276, -2.781], [0.0, -3.586, -2.781], [4.659, -6.276, -2.781], [3.106, -10.759, -2.193], [1.553, -8.069, -2.193], [0.0, -5.38, -2.193], [4.659, -8.069, -2.193], [3.106, -5.38, -2.193], [1.553, -2.69, -2.193], [0.0, 0.0, -2.193], [3.106, -10.759, -0.294], [1.553, -8.069, -0.294], [0.0, -5.38, -0.294], [4.659, -8.069, -0.294], [3.106, -5.38, -0.294], [1.553, -2.69, -0.294], [0.0, 0.0, -0.294], [3.106, -3.586, 0.294], [0.0, -8.966, 0.294], [4.659, -11.656, 0.294], [3.106, -8.966, 0.294], [1.553, -6.276, 0.294], [0.0, -3.586, 0.294], [4.659, -6.276, 0.294], [3.106, -3.586, 2.193], [0.0, -8.966, 2.193], [4.659, -11.656, 2.193], [3.106, -8.966, 2.193], [1.553, -6.276, 2.193], [0.0, -3.586, 2.193], [4.659, -6.276, 2.193], [3.106, -10.759, 2.781], [1.553, -8.069, 2.781], [0.0, -5.38, 2.781], [4.659, -8.069, 2.781], [3.106, -5.38, 2.781], [1.553, -2.69, 2.781], [0.0, 0.0, 2.781], [3.108, -10.762, 4.685], [1.552, -8.07, 4.692], [-0.001, -5.38, 4.689], [4.665, -8.068, 4.682], [3.108, -5.387, 4.69], [1.548, -2.693, 4.69], [-0.003, 0.004, 4.685], [3.105, -3.59, 5.254], [-0.01, -8.965, 5.257], [4.661, -11.656, 5.272], [3.117, -8.966, 5.252], [1.55, -6.273, 5.266], [-0.007, -3.591, 5.275], [4.666, -6.28, 5.271], [3.129, -8.967, 7.146], [3.1, -3.595, 7.154], [-0.018, -8.962, 7.16], [1.551, -6.275, 7.181], [4.676, -6.282, 7.186], [4.661, -11.65, 7.187], [-0.012, -3.597, 7.193], [1.567, -8.094, 7.693], [1.548, -2.69, 7.718], [3.122, -5.388, 7.736], [3.092, -10.753, 7.731], [-0.001, -5.384, 7.78], [4.657, -13.431, 7.781], [4.655, -8.07, 7.793], [1.585, -8.127, 9.555], [1.548, -2.673, 9.609], [3.049, -10.759, 9.615], [3.136, -5.406, 9.642], [4.675, -13.387, 9.727], [4.67, -8.061, 9.733], [0.027, -5.389, 9.743], [1.603, -6.346, 10.137], [0.031, -8.948, 10.152], [3.072, -3.605, 10.177], [0.03, -3.567, 10.269], [4.694, -6.254, 10.327], [4.604, -11.559, 10.314], [3.131, -8.988, 10.351], [2.11, -7.333, 12.206], [4.04, -10.33, 12.289], [2.567, -3.987, 12.432], [0.618, -3.154, 12.477], [0.506, -8.718, 12.456], [4.881, -6.019, 12.61], [-1.096, -7.802, 13.824], [-0.576, -4.417, 13.884], [2.192, -10.718, 13.936], [3.299, -6.842, 14.045], [0.489, -6.246, 14.636], [3.583, -12.224, 15.271], [2.757, -8.75, 15.213], [1.857, -3.071, 15.455], [3.932, -5.65, 15.906], [4.652, -9.151, 15.862], [1.087, -1.307, 16.011], [0.532, -6.227, 16.656], [1.381, -8.399, 17.257], [4.482, -11.103, 17.325], [2.144, -4.395, 17.326], [5.272, -7.114, 17.228], [2.186, -10.61, 17.945], [0.405, -3.189, 18.604], [5.878, -5.046, 18.674], [3.217, -7.518, 18.529], [-0.803, -4.628, 19.366], [-0.026, -8.133, 19.364], [2.606, -5.704, 19.219], [2.195, -10.622, 19.962], [4.507, -4.783, 20.568], [1.354, -2.147, 20.572], [3.711, -8.85, 20.614], [0.585, -6.119, 20.703], [5.21, -7.026, 21.152]]}}, {"contact_face": "(111)", "contact_strains_percent": [0.4, 0.4], "area_angstrom2": 58.5, "formula": "Al63Cu18N62S33", "electron_barrier_eV": 3.28, "hole_barrier_eV": 2.32, "interface_energy_J_per_m2": 1.18, "rough_electron_barrier_at_the_opposite_face_eV": 2.88, "k_mesh": [4, 4, 1], "largest_force_eV_per_angstrom": 0.093, "relaxation_settled": true, "thickest_mixed_layer_angstrom": 0.0, "contact_atoms": 51, "contact_atoms_over_3.6_angstrom_from_the_semiconductors": 35, "structure_from_the_learned_potential": {"lattice_angstrom": [[-1.553, 8.069, 0.0], [-6.212, -5.38, 0.0], [-0.924, 2.705, 37.072]], "species": ["S", "S", "S", "S", "Cu", "Cu", "Cu", "Cu", "Cu", "S", "S", "S", "N", "N", "N", "N", "N", "N", "Al", "Al", "Al", "Al", "Al", "Al", "Al", "N", "N", "N", "N", "N", "N", "N", "Al", "Al", "Al", "Al", "Al", "Al", "Al", "N", "N", "N", "N", "N", "N", "N", "Al", "Al", "Al", "Al", "Al", "Al", "Al", "N", "N", "N", "N", "N", "N", "N", "Al", "Al", "Al", "Al", "Al", "Al", "Al", "N", "N", "N", "N", "N", "N", "N", "Al", "Al", "Al", "Al", "Al", "Al", "Al", "N", "N", "N", "N", "N", "N", "N", "Al", "Al", "Al", "Al", "Al", "Al", "Al", "N", "N", "N", "N", "N", "N", "N", "Al", "Al", "Al", "Al", "Al", "Al", "Al", "N", "N", "N", "N", "N", "N", "N", "Al", "Al", "Al", "Al", "Al", "Al", "Al", "N", "N", "N", "N", "N", "N", "N", "Al", "Al", "Al", "Al", "Al", "Al", "Al", "S", "S", "S", "S", "S", "S", "Cu", "Cu", "Cu", "Cu", "Cu", "S", "S", "S", "S", "S", "S", "S", "S", "Cu", "Cu", "Cu", "Cu", "S", "S", "S", "S", "S", "S", "S", "S", "Cu", "Cu", "Cu", "Cu", "S", "S", "S", "S"], "cartesian_positions_angstrom": [[-3.492, 6.084, -14.314], [-6.135, 1.133, -14.223], [-0.471, 1.28, -14.159], [-3.218, 2.942, -13.405], [-4.132, 0.798, -13.336], [-1.208, 2.62, -12.332], [-3.73, 5.7, -12.148], [-0.24, 0.352, -12.117], [-4.922, 3.26, -12.089], [-4.684, -2.984, -11.937], [-2.74, -0.162, -11.909], [-6.191, -0.002, -10.857], [-1.56, 2.663, -10.326], [-3.18, 5.397, -10.246], [-4.637, 2.718, -10.198], [-0.017, 0.026, -10.201], [-4.664, -2.751, -10.192], [-3.03, -0.011, -10.203], [-1.698, 4.41, -9.761], [-3.101, 1.837, -9.704], [-6.205, 1.937, -9.689], [-4.574, -0.954, -9.668], [-6.291, -3.595, -9.636], [-4.622, 4.456, -9.595], [-1.462, -0.946, -9.601], [-1.557, 4.482, -7.836], [-4.654, -0.899, -7.808], [-6.214, 1.781, -7.791], [-3.1, 1.784, -7.789], [-6.214, -3.574, -7.748], [-1.548, -0.9, -7.729], [-4.665, 4.486, -7.72], [-6.224, -0.004, -7.201], [-1.559, 2.696, -7.178], [-4.656, 2.676, -7.177], [-6.205, -5.376, -7.163], [-3.1, 5.375, -7.159], [-3.098, 0.006, -7.161], [-4.664, -2.692, -7.146], [-4.661, -2.683, -5.264], [-6.213, -0.006, -5.298], [-3.11, -0.001, -5.274], [-4.661, 2.682, -5.278], [0.004, 0.0, -5.271], [-1.557, 2.693, -5.28], [-3.099, 5.374, -5.268], [-6.215, -3.585, -4.677], [-1.55, 4.481, -4.675], [-4.662, -0.893, -4.673], [-6.212, 1.788, -4.68], [-1.551, -0.899, -4.679], [-3.108, 1.794, -4.677], [-4.658, 4.479, -4.681], [-6.212, -3.586, -2.781], [-1.553, 4.483, -2.781], [-4.659, -0.897, -2.781], [-6.212, 1.793, -2.781], [-1.553, -0.897, -2.781], [-3.106, 1.793, -2.781], [-4.659, 4.483, -2.781], [-4.659, -2.69, -2.193], [-6.212, 0.0, -2.193], [-3.106, 0.0, -2.193], [-4.659, 2.69, -2.193], [0.0, 0.0, -2.193], [-1.553, 2.69, -2.193], [-3.106, 5.38, -2.193], [-4.659, -2.69, -0.294], [-6.212, 0.0, -0.294], [-3.106, 0.0, -0.294], [-4.659, 2.69, -0.294], [0.0, 0.0, -0.294], [-1.553, 2.69, -0.294], [-3.106, 5.38, -0.294], [-6.212, -3.586, 0.294], [-1.553, 4.483, 0.294], [-4.659, -0.897, 0.294], [-6.212, 1.793, 0.294], [-1.553, -0.897, 0.294], [-3.106, 1.793, 0.294], [-4.659, 4.483, 0.294], [-6.212, -3.586, 2.193], [-1.553, 4.483, 2.193], [-4.659, -0.897, 2.193], [-6.212, 1.793, 2.193], [-1.553, -0.897, 2.193], [-3.106, 1.793, 2.193], [-4.659, 4.483, 2.193], [-4.659, -2.69, 2.781], [-6.212, 0.0, 2.781], [-3.106, 0.0, 2.781], [-4.659, 2.69, 2.781], [0.0, 0.0, 2.781], [-1.553, 2.69, 2.781], [-3.106, 5.38, 2.781], [-4.662, -2.685, 4.686], [-6.212, -0.007, 4.68], [-3.107, -0.004, 4.687], [-4.658, 2.691, 4.687], [-0.002, 0.001, 4.687], [-1.553, 2.694, 4.686], [-3.101, 5.38, 4.684], [-6.214, -3.583, 5.268], [-1.55, 4.487, 5.28], [-4.662, -0.893, 5.28], [-6.214, 1.782, 5.256], [-1.553, -0.9, 5.273], [-3.101, 1.79, 5.262], [-4.658, 4.493, 5.26], [-6.212, 1.771, 7.149], [-4.662, 4.504, 7.159], [-3.098, 1.787, 7.163], [-6.219, -3.58, 7.176], [-1.547, -0.903, 7.185], [-4.66, -0.889, 7.197], [-1.55, 4.492, 7.198], [-4.668, 2.695, 7.687], [-7.743, 2.684, 7.728], [-4.666, -2.686, 7.754], [-1.565, 2.698, 7.758], [-3.095, -0.001, 7.762], [-3.109, 5.376, 7.774], [-6.207, 0.003, 7.807], [-4.672, 2.712, 9.542], [-7.71, 2.684, 9.622], [-4.693, -2.703, 9.675], [-1.595, 2.699, 9.684], [-3.065, -0.011, 9.689], [-3.126, 5.369, 9.719], [-6.195, -0.014, 9.761], [-6.257, -3.609, 10.189], [-3.172, 1.792, 10.205], [-4.699, 4.453, 10.221], [-1.494, -0.906, 10.235], [-4.609, -0.927, 10.325], [-1.566, 4.48, 10.336], [-6.145, 1.792, 10.327], [-4.467, 1.598, 12.165], [-1.881, 7.191, 12.308], [-0.825, 1.245, 12.384], [-5.059, 3.646, 12.39], [-3.87, -1.43, 12.45], [-1.719, 4.279, 12.61], [-5.953, -2.023, 12.828], [-1.899, 5.99, 14.255], [-4.436, -0.674, 14.511], [-1.191, 1.856, 14.584], [-5.097, 3.235, 14.632], [-5.854, 1.062, 14.943], [-1.044, -0.204, 15.579], [-5.776, -2.25, 15.592], [-3.059, 2.792, 15.541], [-4.492, -3.696, 16.284], [-2.952, -0.52, 16.238], [-2.472, 4.663, 16.148], [-5.892, 1.037, 16.992], [-4.334, 5.518, 17.542], [-6.692, -1.179, 17.553], [-7.437, 2.824, 17.578], [-3.552, 1.48, 17.566], [-1.229, 1.949, 18.198], [-4.173, 3.479, 18.868], [-2.635, 6.688, 18.874], [-4.632, -1.658, 18.913], [-1.386, 5.238, 19.563], [-6.046, 3.139, 19.578], [-4.007, 0.155, 19.558], [-1.217, 1.951, 20.224], [-5.926, 1.045, 20.899], [-1.871, -0.314, 20.871], [-2.794, 3.743, 20.875], [-5.076, -2.932, 20.915], [-4.235, 5.608, 21.594], [-5.752, -0.976, 22.175], [-4.142, 2.142, 22.081], [-1.44, 7.372, 22.262]]}, "structure_relaxed_in_r2scan": {"lattice_angstrom": [[-1.553, 8.069, 0.0], [-6.212, -5.38, 0.0], [-0.965, 2.585, 37.08]], "species": ["S", "S", "S", "S", "Cu", "Cu", "Cu", "Cu", "Cu", "S", "S", "S", "N", "N", "N", "N", "N", "N", "Al", "Al", "Al", "Al", "Al", "Al", "Al", "N", "N", "N", "N", "N", "N", "N", "Al", "Al", "Al", "Al", "Al", "Al", "Al", "N", "N", "N", "N", "N", "N", "N", "Al", "Al", "Al", "Al", "Al", "Al", "Al", "N", "N", "N", "N", "N", "N", "N", "Al", "Al", "Al", "Al", "Al", "Al", "Al", "N", "N", "N", "N", "N", "N", "N", "Al", "Al", "Al", "Al", "Al", "Al", "Al", "N", "N", "N", "N", "N", "N", "N", "Al", "Al", "Al", "Al", "Al", "Al", "Al", "N", "N", "N", "N", "N", "N", "N", "Al", "Al", "Al", "Al", "Al", "Al", "Al", "N", "N", "N", "N", "N", "N", "N", "Al", "Al", "Al", "Al", "Al", "Al", "Al", "N", "N", "N", "N", "N", "N", "N", "Al", "Al", "Al", "Al", "Al", "Al", "Al", "S", "S", "S", "S", "S", "S", "Cu", "Cu", "Cu", "Cu", "Cu", "S", "S", "S", "S", "S", "S", "S", "S", "Cu", "Cu", "Cu", "Cu", "S", "S", "S", "S", "S", "S", "S", "S", "Cu", "Cu", "Cu", "Cu", "S", "S", "S", "S"], "cartesian_positions_angstrom": [[-3.472, 6.183, -14.325], [-6.067, 1.266, -14.208], [-0.459, 1.322, -14.176], [-3.136, 3.117, -13.346], [-4.079, 0.951, -13.294], [-1.159, 2.615, -12.285], [-3.618, 5.707, -12.158], [-0.136, 0.388, -12.124], [-4.919, 3.223, -12.085], [-4.771, -3.029, -11.952], [-2.77, -0.174, -11.912], [-6.207, 0.001, -10.844], [-1.565, 2.656, -10.277], [-3.18, 5.394, -10.224], [-4.637, 2.714, -10.168], [-0.016, 0.017, -10.17], [-4.679, -2.766, -10.186], [-3.038, -0.018, -10.181], [-1.704, 4.404, -9.745], [-3.106, 1.827, -9.699], [-6.207, 1.935, -9.676], [-4.582, -0.967, -9.68], [-6.296, -3.607, -9.622], [-4.632, 4.454, -9.61], [-1.469, -0.943, -9.61], [-1.562, 4.478, -7.812], [-4.658, -0.907, -7.802], [-6.217, 1.776, -7.77], [-3.104, 1.778, -7.77], [-6.216, -3.583, -7.727], [-1.555, -0.904, -7.72], [-4.67, 4.484, -7.716], [-6.226, -0.011, -7.202], [-1.563, 2.69, -7.178], [-4.659, 2.673, -7.182], [-6.21, -5.384, -7.164], [-3.105, 5.372, -7.163], [-3.104, -0.0, -7.165], [-4.667, -2.696, -7.148], [-4.662, -2.686, -5.259], [-6.214, -0.009, -5.291], [-3.113, -0.004, -5.269], [-4.662, 2.682, -5.274], [0.002, -0.003, -5.264], [-1.559, 2.69, -5.273], [-3.102, 5.372, -5.264], [-6.217, -3.588, -4.682], [-1.552, 4.479, -4.679], [-4.664, -0.896, -4.676], [-6.212, 1.786, -4.685], [-1.553, -0.901, -4.683], [-3.11, 1.792, -4.682], [-4.659, 4.477, -4.684], [-6.212, -3.586, -2.781], [-1.553, 4.483, -2.781], [-4.659, -0.897, -2.781], [-6.212, 1.793, -2.781], [-1.553, -0.897, -2.781], [-3.106, 1.793, -2.781], [-4.659, 4.483, -2.781], [-4.659, -2.69, -2.193], [-6.212, 0.0, -2.193], [-3.106, 0.0, -2.193], [-4.659, 2.69, -2.193], [0.0, 0.0, -2.193], [-1.553, 2.69, -2.193], [-3.106, 5.38, -2.193], [-4.659, -2.69, -0.294], [-6.212, 0.0, -0.294], [-3.106, 0.0, -0.294], [-4.659, 2.69, -0.294], [0.0, 0.0, -0.294], [-1.553, 2.69, -0.294], [-3.106, 5.38, -0.294], [-6.212, -3.586, 0.294], [-1.553, 4.483, 0.294], [-4.659, -0.897, 0.294], [-6.212, 1.793, 0.294], [-1.553, -0.897, 0.294], [-3.106, 1.793, 0.294], [-4.659, 4.483, 0.294], [-6.212, -3.586, 2.193], [-1.553, 4.483, 2.193], [-4.659, -0.897, 2.193], [-6.212, 1.793, 2.193], [-1.553, -0.897, 2.193], [-3.106, 1.793, 2.193], [-4.659, 4.483, 2.193], [-4.659, -2.69, 2.781], [-6.212, 0.0, 2.781], [-3.106, 0.0, 2.781], [-4.659, 2.69, 2.781], [0.0, 0.0, 2.781], [-1.553, 2.69, 2.781], [-3.106, 5.38, 2.781], [-4.662, -2.683, 4.678], [-6.212, -0.004, 4.674], [-3.106, -0.002, 4.679], [-4.659, 2.693, 4.679], [-0.002, 0.004, 4.678], [-1.554, 2.696, 4.678], [-3.101, 5.382, 4.677], [-6.215, -3.58, 5.27], [-1.551, 4.488, 5.284], [-4.661, -0.891, 5.284], [-6.214, 1.786, 5.26], [-1.553, -0.897, 5.277], [-3.102, 1.792, 5.266], [-4.659, 4.494, 5.263], [-6.212, 1.777, 7.143], [-4.664, 4.505, 7.152], [-3.101, 1.79, 7.156], [-6.221, -3.576, 7.168], [-1.547, -0.9, 7.177], [-4.659, -0.886, 7.19], [-1.552, 4.493, 7.191], [-4.668, 2.697, 7.702], [-7.743, 2.689, 7.738], [-4.668, -2.684, 7.764], [-1.568, 2.698, 7.77], [-3.094, 0.002, 7.772], [-3.112, 5.378, 7.782], [-6.209, 0.007, 7.812], [-4.672, 2.714, 9.544], [-7.711, 2.689, 9.614], [-4.697, -2.695, 9.668], [-1.596, 2.697, 9.681], [-3.061, -0.01, 9.681], [-3.128, 5.37, 9.706], [-6.2, -0.012, 9.74], [-6.255, -3.608, 10.202], [-3.175, 1.79, 10.224], [-4.7, 4.457, 10.225], [-1.491, -0.907, 10.244], [-4.617, -0.913, 10.322], [-1.564, 4.481, 10.329], [-6.155, 1.794, 10.343], [-4.472, 1.577, 12.171], [-1.874, 7.148, 12.306], [-0.825, 1.242, 12.394], [-5.062, 3.662, 12.383], [-3.905, -1.425, 12.44], [-1.678, 4.295, 12.597], [-5.962, -2.13, 12.934], [-1.88, 5.972, 14.27], [-4.414, -0.73, 14.529], [-1.197, 1.803, 14.579], [-5.078, 3.239, 14.611], [-5.818, 1.043, 14.954], [-1.039, -0.24, 15.594], [-5.769, -2.298, 15.599], [-3.05, 2.77, 15.55], [-4.491, -3.736, 16.311], [-2.937, -0.566, 16.256], [-2.457, 4.635, 16.142], [-5.866, 1.004, 16.999], [-4.32, 5.514, 17.559], [-6.718, -1.201, 17.59], [-7.411, 2.812, 17.605], [-3.58, 1.483, 17.588], [-1.277, 1.92, 18.21], [-4.17, 3.524, 18.91], [-2.638, 6.703, 18.898], [-4.693, -1.673, 18.967], [-1.404, 5.249, 19.592], [-6.033, 3.163, 19.629], [-4.092, 0.155, 19.58], [-1.253, 1.889, 20.225], [-5.922, 1.037, 20.944], [-1.893, -0.297, 20.883], [-2.801, 3.75, 20.892], [-5.09, -2.954, 20.935], [-4.167, 5.666, 21.664], [-5.795, -1.021, 22.187], [-4.132, 2.152, 22.101], [-1.39, 7.366, 22.316]]}}], "notes_on_the_results": {"notes": ["the search could add or remove atoms at the chemical potentials given, as if from a reservoir, and the interface energy includes what that gained; had the two crystals been their only source, with pure elements left over, the same cells would give 1.47 J/m², or less if those elements reacted in turn"]}, "run_times": ["structure search with the learned potential PET-MAD, 2 runs (173 to 176 atoms): 802 to 807 s each on 16 vCPUs (Intel Xeon).", "r²SCAN relaxation in our DFT code, 2 runs (173 to 176 atoms): 129 to 205 s each on 16 vCPUs (AMD EPYC).", "r²SCAN single point in our DFT code (173 atoms): 648 s on 16 vCPUs (AMD EPYC).", "r²SCAN single point in our DFT code (176 atoms): 243 s on 16 vCPUs (Intel Xeon)."]}